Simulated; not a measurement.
{"formula": "Ag2VF6", "space_group": "P2_1/c", "property": "orbital make-up of the electronic states", "method": {"name": "r²SCAN+U (U = 1 eV on V), with Löwdin's projections of the states", "program": "our DFT code", "known_error": "In our tests on eleven compounds of Cr to Ni, VASP's U, which acts on other orbitals than our DFT code's, gave the d states 1 to 9 points more of the valence edge, in one made the lowest empty state another band's, and moved the d states' centre up by up to 0.4 eV and the anion's p down by up to 0.6 in the five where those were compared, while another choice of orbitals often changes a share by 10 to 60% of itself."}, "notes": ["Our DFT code projects the states on free atoms' orbitals, made orthogonal by Löwdin's method, and our own script averages over energy, so counts and shares are approximate.", "A shell's centre is the mean energy of the middle 80% of its filled states, over all its element's atoms, and its marks are the means around their 10% and 90% points. Its count includes its share of the bonds, so a formally empty shell has one too.", "What a shell has below the lowest energy that is counted, as in the 2s bands of N, O and F, is left out, so its count can be short.", "Energies are from the valence-band top, and states are counted down to −12 eV. A shell may have gaps between its marks, so its centre is a mean and needn't be a level. Weight in a distant band can pull a mark far out, and the centre too.", "The U lowers the filled states of the shell that it acts on and raises the empty ones, so these figures depend on its size.", "The shares of the highest filled and the lowest empty state are means over any states that are degenerate with them. Those within 0.3 eV can differ, since a flatter band nearby can outweigh that state.", "The rest of the states lies in shells that aren't named, such as most elements' outer s, or in no orbital, as between the atoms. Most metals' empty p shells aren't projected on, so their neighbours' counts and shares take in part of that weight.", "The remaining notes are on the crystal's structure and ground state.", "In our tests on five chlorides and bromides, the gap in r²SCAN with a U was up to 1.5 eV too narrow. We have tested no fluoride, whose gap may be several eV too narrow.", "r²SCAN+U can choose the wrong magnetic order, or give one to a crystal that really has none.", "A U can give moments to a compound with one d electron that really has none, as it does the metal SrVO₃, and VO₂, whose ions really pair."], "caution": "The crystal's structure or ground state is in some doubt; see the notes after the results.", "structure": {"cell": {"a": 6.113, "b": 7.126, "c": 7.291, "beta": 129.52}, "sites": [["Ag", "4e", 0.2976, 0.0721, 0.6233], ["V", "2a", 0, 0, 0], ["F", "4e", 0.1782, 0.7337, 0.6185], ["F", "4e", 0.1895, 0.0387, 0.8902], ["F", "4e", 0.3002, 0.1124, 0.2902]], "relaxed_in": "r²SCAN+U (U = 1 eV on V)", "starting_structure": "a calculated one from the Alexandria database"}, "values": {"filled_shells": {"Ag 4d": {"electrons_per_atom": 9.9, "centre_eV": -0.97, "lower_mark_eV": -2.4, "upper_mark_eV": -0.5}, "V 3d": {"electrons_per_atom": 2.7, "centre_eV": -4.09, "lower_mark_eV": -6.2, "upper_mark_eV": -0.1}, "F 2p": {"electrons_per_atom": 5.6, "centre_eV": -4.32, "lower_mark_eV": -5.8, "upper_mark_eV": -2.7}}, "shares_within_0.3_eV_of_the_valence_band_top_percent": {"V 3d": 55, "F 2p": 27, "Ag 4d": 15, "the rest": 3}, "shares_within_0.3_eV_of_the_conduction_band_bottom_percent": {"V 3d": 78, "F 2p": 18, "Ag 4d": 1, "the rest": 3}, "shares_of_the_highest_filled_state_percent": {"V 3d": 46, "F 2p": 28, "Ag 4d": 24, "the rest": 2}, "shares_of_the_lowest_empty_state_percent": {"V 3d": 80, "F 2p": 13, "Ag 4d": 1, "the rest": 7}, "other_spins_edge_below_the_valence_band_top_eV": 0.34, "other_spins_edge_above_the_conduction_band_bottom_eV": 0.77, "top_and_bottom_have_opposite_spins": false}, "ground_state": {"method": "r²SCAN+U", "program": "our DFT code", "energy_above_hull_meV_per_atom": 7, "magnetic_order": "ferromagnetic", "kind_of_order_is_decided_in_this_method": false}, "notes_on_the_results": {"notes": ["The remaining notes are on the crystal's structure and ground state.", "The crystal lies 7 meV per atom above another structure of this formula, one from our own calculations in space group P-1.", "The magnetic order is undecided, since the lowest states are too close to rank with confidence.", "The gap depends on the order: in r²SCAN+U and on the same k-points, another state, with opposed spins and no net moment, has a gap that is 0.08 eV wider.", "The electrons with a U may settle in several states, and this is the lowest that a search found in this cell."]}, "run_times": {"this_property": ["Our DFT code, r²SCAN+U single point with density of states (18 atoms, 100 k-points, 800-point k-mesh for the density of states, spin-polarised): 1.9 min on 16 vCPUs (Intel Xeon)."]}}